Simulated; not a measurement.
{"formula": "CoNi2RhIr", "space_group": "P2_1/m", "property": "magnetic ground state among collinear orders", "method": {"name": "r²SCAN", "program": "dft", "known_error": "On metals of V to Ni other than oxides and halides in our tests, it told rightly whether a magnet has a net moment or is an antiferromagnet in 82 of 96, made strong magnets' net moments 14% too large on average, and gave moments to 13 of 22 that have no magnetic order. Its competing phases and elements may have used any of our builds. Put on one zero, their energies agreed within 0.13 meV per atom in nine of ten, but about one magnetic run in fifty ended in another state."}, "notes": ["The moments are spins alone, and a site's is that within a sphere whose radius is about 0.4 of its atom's shortest bond.", "A label such as Ni1 counts that element's sites, in the structure's order.", "The values with spin–orbit coupling rest on a further run, with no atom moved and the spins started along c. All the others leave it out.", "Moments that are too large can reverse the polarisation's sign, as they do in iron.", "r²SCAN puts the magnetic metals Cr, Fe and Co too low in energy beside many of their compounds, so one that has been made can seem unstable, most of all where that element is among its competing phases.", "In our tests r²SCAN made most magnetic metals' net moments too large, a few by over half. A weak moment can be several times too large, and even a large one may not be real."], "caution": "Some of these results are doubtful; see the notes after them.", "values": {"magnetic_order": "ferromagnetic", "kind_of_order_is_decided_in_this_method": true, "net_moment_μB_per_formula_unit": 4.7, "magnetisation_T": 0.9, "site_moments_μB": {"Co": 2.13, "Ni1": 0.84, "Ni2": 0.85, "Rh": 0.6, "Ir": 0.54}, "spin_polarisation_at_fermi_level_percent": -34, "with_spin_orbit": {"sizes_of_spin_moments_μB": {"Co": 2.12, "Ni": 0.83, "Rh": 0.58, "Ir": 0.49}, "net_spin_moment_μB_per_formula_unit": 4.59}, "without_it_on_the_same_k_points": {"sizes_of_spin_moments_μB": {"Co": 2.13, "Ni": 0.84, "Rh": 0.61, "Ir": 0.54}, "net_spin_moment_μB_per_formula_unit": 4.7}, "list_of_orders": [{"order": "parallel spins", "energy_meV_per_magnetic_atom": 0}, {"order": "spins opposed in none of the Co–Co pairs at 2.48 Å, none of the Ni1–Ni2 pairs at 2.59 Å and all of the Co–Ni1 pairs at 3.65 Å", "energy_meV_per_magnetic_atom": 18.8}, {"order": "spins opposed in none of the Co–Co pairs at 2.48 Å, all of the Ni1–Ni2 pairs at 2.59 Å and none of the Co–Ni1 pairs at 3.65 Å (0.6 μB on Ni)", "energy_meV_per_magnetic_atom": 28}]}, "structure": {"cell": {"a": 5.598, "b": 3.721, "c": 5.859, "beta": 91.38}, "sites": [["Co", "2e", 0.1396, 0.25, 0.0449], ["Ni", "2e", 0.7606, 0.25, 0.2502], ["Ni", "2e", 0.9567, 0.25, 0.6551], ["Rh", "2e", 0.338, 0.25, 0.4501], ["Ir", "2e", 0.553, 0.25, 0.8521]], "relaxed_in": "r²SCAN", "starting_structure": "a calculated one from the Alexandria database"}, "ground_state": {"method": "r²SCAN", "program": "dft", "energy_above_hull_meV_per_atom": 43}, "notes_on_the_results": {"notes": ["By their coarse meshes of k-points, the list's energies can be several meV off.", "The polarisation is averaged over about 0.1 eV, and is negative since it favours the minority spin.", "This is the lowest state found from 34 collinear starts. The list's distances and energies, per Co or Ni atom, are from rougher runs with fewer k-points, on the structure relaxed from parallel spins. With the two compared states relaxed and with the full k-points, the best other state lies 15.9 meV per Co or Ni atom higher. The list leaves out further states, from +40 up."]}}